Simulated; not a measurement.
{"fragment": "AlBr2", "formula": "AlBr2", "face": "Al₃Ta(110)", "about": "Part of a network of reactions for the thermal atomic layer deposition of Al3Ta on itself. The slab was cut from the crystal at rev-vdW-DF2's lattice (a = 3.846, c = 8.550 Å), and is 8.1 Å thick, with its lowest 57% of atoms held and Al outermost. In rev-vdW-DF2 it had the lowest surface energy of 23 endings of 9 low-index faces that aren't polar, each in its smallest cell, at chemical potentials midway between those of the film's equilibria with its two neighbouring solids. In rev-vdW-DF2's tests of this slab with Cl, CO and an adatom, a finer k-mesh than the energies' moved an energy of adsorption by up to 0.01 eV (0.7%), a wider cell (where the site was the same) by 0.01 eV (0.6%), and more held layers by 0.04 eV (2.3%), where the percentages are of those energies' mean size.", "method": "Plane-wave PAW DFT. rev-vdW-DF2 made the structures and vibrations, from starts that learned potentials proposed, and r²SCAN+rVV10, optB88-vdW and RPBE are single points on those structures. optB88-vdW is close kin to rev-vdW-DF2, so their agreement shows little, and RPBE has no dispersion, so it binds large fragments too weakly. A star marks what is adsorbed. Each fragment is alone in its cell on a clean face, where a film that grows is crowded and rough. Energies are electronic, with no zero-point energy unless they say so. The slab is Al66Ta18, with its lowest 48 atoms held, in a cell of 1.40 nm² by 25 Å, with a dipole correction. Its k-mesh is 2×2 shifted for structures and 3×3 for energies, which are extrapolated from a Gaussian smearing of 0.2 eV. Each energy had a search for lower electronic states. rev-vdW-DF2's also tested for a magnet, and the other methods have spin only where it found one. Free molecules and solids were relaxed in rev-vdW-DF2 too, in cells and meshes of their own, and each method has one cutoff for them and the slab. Atoms count as bonded within 1.22 times the sum of their covalent radii plus 0.1 Å, and hollows of different stacking aren't told apart. Wavenumbers are with the slab held still, so by the reduced mass the stretch of a bond to one of its atoms is too low, by up to about half where that atom is much the lighter.", "search": "The learned potential PET-MAD relaxed 112 starts, which were made by docking it at random sites. It then tried 64 changes to the lowest. Another learned potential relaxed 144 more starts. DFT relaxed 5 of the proposed structures.", "known_errors": ["Against 9 binding energies of H, O and small molecules on Ru, Rh and Ir, derived from measurements, the mean absolute error was 0.33 eV (29% of the mean size) in rev-vdW-DF2, 0.49 (43%) in r²SCAN+rVV10, 0.33 (29%) in optB88-vdW and 0.29 (25%) in RPBE. In rev-vdW-DF2, all of them were too strong. RPBE's error is mostly that of NH₃ and two alkanes, which it binds too weakly or not at all. In rev-vdW-DF2, 7 differences between them of over 0.2 eV (0.61 on average) were 25% off, and 100% had the right sign. So rev-vdW-DF2 missed our pass mark (0.2 eV and 25%, with differences under 50% off and 85% right in sign). Trends between faces are barely tested. No measured case had a halogen, a precursor or a large ligand, or was on Mo or a compound.", "In all 26 whole reactions that were checked against tabulated enthalpies (of metal halides, carbonyls and RuO₄), all four methods put the way from the gaseous precursor to the film too far uphill, by a mean 1.6 to 1.9 eV a molecule (47% to 57% of the mean size). Their spread doesn't show this error, and how it's shared among the steps is unknown.", "A random 75 early fragments were searched again, about three times as hard and from another seed. In rev-vdW-DF2 that found a state over 0.1 eV lower (3% of a mean formation energy) in 6 of them, by at most 0.8 eV. The larger ones among them had had about 50 to 65 starts on PET-MAD, where later ones have 112."], "first_starts_that_became_something_else_on_PET-MAD": {"AlBr* + Br*": 6}, "formation_energy_eV": {"reaction": "Al(solid) + 2 HBr(g) → AlBr2* + H2(g)", "rev-vdW-DF2": -3.36, "r²SCAN+rVV10": -3.51, "optB88-vdW": -3.52, "RPBE": -2.73, "range": "0.79 eV, 24% of their mean size (0.16 eV without RPBE)", "signs": "agree"}, "in_rev-vdW-DF2": {"bonded": "Al to 4 Al and 1 Ta; Br to 1 Al (×2)", "bonds_to_the_slab_Å": {"Al1–Ta(s)": [2.61], "Al1–Al(s)": [2.92, 2.93, 2.94, 2.94], "Br2–Al(s)": [2.85], "Br3–Al(s)": [2.85]}, "own_bonds_Å": {"Al1–Br2": 2.38, "Al1–Br3": 2.38}, "bader_charge_e": -0.43, "bader_charges_e": {"Al1": 1.14, "Br2": -0.79, "Br3": -0.79}, "work_function_eV": {"clean": 4.01, "with_it": 4.22}, "d_band_centre_of_the_bonded_atoms_when_clean_eV": 0.47, "largest_move_of_a_slab_atom_Å": 0.09, "wavenumbers_cm-1": "31 31 35 78 86 125 134 347 365", "poses_and_their_eV_above_it_on_the_structures_mesh": [["Al to 4 Al and 1 Ta; Br to 1 Al (×2)", 0.0], ["Al to 4 Al and 1 Ta; Br to 1 Al (×2)", 0.17]], "structure_Å": "Al1 0.00 0.00 1.37; Br2 -1.28 -1.44 2.78; Br3 1.27 1.44 2.78; Ta(s) 0.00 0.00 -1.23; Al(s) -1.40 2.18 -0.02; Al(s) 1.39 -2.18 -0.02; Al(s) 1.41 2.19 0.04; Al(s) -1.41 -2.19 0.04"}, "run_times": ["a search for a fragment's poses with the learned potential PET-MAD (87 atoms): 631 s on 16 vCPUs (Intel Xeon).", "relaxations with a learned potential, and not DFT (87 atoms): 12 s on one shared H100.", "rev-vdW-DF2 relaxation of a slab, 6 runs (84 to 87 atoms): 35 to 140 s each on 16 vCPUs (AMD EPYC).", "rev-vdW-DF2 single point on a slab, with a search for lower electronic states, 3 runs (84 to 87 atoms): 18 to 256 s each on 16 vCPUs (AMD EPYC, Intel Xeon).", "r²SCAN+rVV10 single point on a slab, with a search for lower electronic states, 2 runs (84 to 87 atoms): 126 to 138 s each on 16 vCPUs (AMD EPYC).", "optB88-vdW single point on a slab, with a search for lower electronic states, 2 runs (84 to 87 atoms): 29 to 58 s each on 16 vCPUs (AMD EPYC).", "RPBE single point on a slab, with a search for lower electronic states, 2 runs (84 to 87 atoms): 28 to 133 s each on 16 vCPUs (AMD EPYC, Intel Xeon).", "rev-vdW-DF2 force constants of an adsorbate by finite differences in the DFT code (87 atoms): 209 s on 16 vCPUs (AMD EPYC)."]}